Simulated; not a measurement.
{"formula": "MgZr5Ir6", "space_group": "Immm", "property": "optical response and colour of a metal", "method": {"name": "r²SCAN", "program": "dft", "known_error": "In our tests on 21 metals, its reflectance near 633 nm missed the measured one by 4 percentage points in the median, but by 19 to 28 in copper, TiN and AuAl₂, and in an earlier test by 38 in VN."}, "notes": ["The spectrum is that of independent particles, without local fields or spin–orbit coupling. The free electrons' damping isn't calculated, but taken as 0.1 eV. The transitions between bands are smeared by 0.1 eV, and their lifetimes, which would smooth peaks and dips, are left out.", "A reflectance is a flat surface's at normal incidence, and the colour is that of its mirror reflection in daylight. They and ε are means over polarisations. The film is free-standing and has that mean ε, and the sunlight is AM1.5G. The sphere is far smaller than the wavelength, and a value for a range is a mean over photon energy. The dip is the lowest clear local minimum from 390 to 750 nm, and its place is only rough.", "The lowest plasmon is taken as the first energy at which ε₁ rises through zero with an ε₂ under 2, or under 5 if that zero is sharp. The strongest peak of energy loss can lie far higher. Over 8 eV ε₁ often grazes zero, so the plasmon can be many eV wide, and another zero could have counted. Its energy hasn't been tested against measurement."], "values": {"unscreened_plasma_energy_of_free_electrons_eV": 4.58, "least_unscreened_plasma_energy_over_polarisations_eV": 3.32, "polarisation_of_plasmon_and_onset": "along b", "lowest_plasmon_eV": 13.4, "interband_onset_eV": null, "reflectance_percent": {"450 nm": 46, "550 nm": 51, "633 nm": 57, "650 nm": 58}, "permittivity_at_633_nm": {"ε1": -1.5, "ε2": 23}, "dip_in_reflectance": {"wavelength_nm": 440, "reflectance_percent": 46}, "interband_ε2": {"0.5 eV": 47, "0.75 eV": 40, "1 eV": 32, "1.25 eV": 27, "1.5 eV": 27, "2 eV": 21, "3 eV": 16, "5 eV": 14}, "plasmonic_quality_−ε1/ε2_at_633_nm": 0.07, "colour_CIELAB": {"L*": 77, "a*": 2, "b*": 6, "C*": 6}, "sunlight_absorbed_by_an_opaque_piece_percent": 41, "daylight_through_a_10_nm_film_percent": 23, "width_of_hyperbolic_range_eV": 0.0, "absorption_of_a_small_sphere_in_water_um2_per_um3": {"400 to 700 nm": 13, "700 to 1350 nm": 4.8}, "mean_interband_ε2_from_800_to_2500_nm": 33}, "structure": {"cell": {"a": 4.401, "b": 7.13, "c": 13.203}, "sites": [["Mg", "2a", 0, 0, 0], ["Zr", "2d", 0.5, 0, 0.5], ["Zr", "4i", 0, 0, 0.3372], ["Zr", "4j", 0.5, 0, 0.1634], ["Ir", "4h", 0, 0.2569, 0.5], ["Ir", "8l", 0, 0.2445, 0.1678]], "relaxed_in": "r²SCAN", "starting_structure": "a calculated one from the Alexandria database"}, "ground_state": {"method": "r²SCAN", "program": "dft", "energy_above_hull_meV_per_atom": 72, "magnetic_order": "none"}, "notes_on_the_results": {"notes": ["The free electrons' plasma energy is 4.58 eV (3.3 along a, 6.3 along b and 3.4 along c). The plasmon is given for light polarised along b, where the crystal conducts best. That polarisation's ε₁ first rises through zero at 2.27 eV, but with an ε₂ of 11 that is too damped to count as a plasmon. The lowest zero that is sharp, or has little loss, is the plasmon at 13.40 eV.", "For light polarised along b, the ε₂ of the transitions between bands is already over 1 at 0.3 eV, the lowest energy that is looked at, so no onset is given. A clear window, in which it stays under 1 just above the plasmon, is looked for only where the plasmon lies under 5 eV.", "At 633 nm, depending on the polarisation, it reflects 59% along a, 54% along b and 58% along c, a contrast of 5 points.", "The absorption of a small sphere of it in water has no strong, clear peak between 0.5 and 5 eV, but rises to 40 μm² per μm³ by 5 eV. The sphere's plasmon needs ε₁ near −3.5 and a small ε₂.", "From 0.51 eV to 1.73 eV, ε₁ is negative for one polarisation and positive for another, and that is the widest of several such stretches. But to count as hyperbolic it has to be larger in size than ε₂ in both, and no such range is 0.05 eV wide. Within that stretch it comes nearest at 1.46 eV, where ε is 7.5 + 36i along a, −4.8 + 13i along b and 10 + 32i along c."]}, "run_times": {"this_property": ["r²SCAN single point with independent-particle optics (12 atoms, 288 k-points, 144-point k-mesh for the optics, 205 bands, k·p interpolation between the k-points): 3.0 min on 4 vCPUs (AMD EPYC)."]}}